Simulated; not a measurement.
{"formula": "Gd", "space_group": "Fm-3m", "property": "altermagnetism and spin splitting", "method": {"name": "r²SCAN", "program": "dft", "known_error": "Its classing of a given order agreed with a second analysis for all 137 antiferromagnets in our tests, so it is as sure as the calculated order and structure."}, "notes": ["The remaining notes are on the crystal's structure and ground state.", "r²SCAN can choose the wrong magnetic order in a metal."], "caution": "The crystal's structure or ground state is in some doubt; see the notes after the results.", "structure": {"cell": {"a": 5.184}, "sites": [["Gd", "4a", 0, 0, 0]], "relaxed_in": "r²SCAN", "starting_structure": "a calculated one from the Materials Project"}, "values": {"is_altermagnet": false, "largest_spin_moment_within_a_sphere_μB": 7.64}, "measured": ["Measured on Gd (phase not stated): ordered moment 7 μB (for Gd, 4.2 K, neutron diffraction).", "Measured on Gd (P63/mmc): ordered moment 6.44 μB (single crystal, for Gd, local 4f moment by spin density integration, below saturation at unstated measurement temperature, excludes conduction electron polarization, polarized neutron diffraction)."], "ground_state": {"method": "r²SCAN", "program": "dft", "energy_above_hull_meV_per_atom": 64, "magnetic_order": "antiferromagnetic"}, "notes_on_the_results": {"notes": ["In the calculated order, spins are opposed in 1/4 of the Gd–Gd pairs at 3.67 Å and in half at 5.18 Å. The real crystal's pattern can be another.", "It isn't an altermagnet, since a translation takes one spin's atoms to the other's, which makes the two spins' bands the same at every k-point. None of the orders that were searched is one.", "The remaining notes are on the crystal's structure and ground state.", "Another structure of this formula, a measured one (COD 9010991) in space group P6_3/mmc, lies 64 meV per atom below the crystal.", "In its magnetic order, a distortion strains the crystal by up to 0.5% and shifts atoms by up to 0.08 Å, which is averaged out in the structure that is given."]}}